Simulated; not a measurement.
{"formula": "NbHSeS", "space_group": "R3m", "property": "effective masses", "method": {"name": "r²SCAN+rVV10 without spin–orbit coupling or phonons, as the bare bands' conductivity masses, averaged over each edge's carriers at 300 K", "program": "The DFT code and BoltzTraP2 26.3.1", "known_error": "In our tests against HSE06 with spin–orbit coupling, r²SCAN's mean masses were 8% off for the electrons of 12 semiconductors and 13% off for the holes of nine, which were mostly too light."}, "notes": ["A carrier's mass is the harmonic mean over directions.", "The distance to the next band is the least at one k-point, among the states within 0.1 eV of the edge.", "Coordinates of k are in the reciprocal axes of the conventional cell.", "The remaining notes are on the crystal's structure and ground state.", "The gap in r²SCAN+rVV10 is typically 20 to 30% too narrow, by our tests."], "structure": {"cell": {"a": 3.377, "c": 19.512}, "sites": [["Nb", "3a", 0, 0, 0], ["H", "3a", 0, 0, 0.3368], ["Se", "3a", 0, 0, 0.7581], ["S", "3a", 0, 0, 0.5846]], "relaxed_in": "r²SCAN+rVV10", "starting_structure": "a calculated one from the Alexandria database"}, "values": {"electron_mass_mₑ": 0.7, "electron_masses_by_direction_mₑ": {"in the ab plane": 0.74, "along c": 0.63}, "electron_density_of_states_mass_mₑ": 2.2, "effective_density_of_conduction_states_at_300_K_per_cm3": 8.2e+19, "conduction_bottom_at": "near k = (0.18, 0.18, 0)", "distance_to_the_next_conduction_band_eV": 0.74, "hole_mass_mₑ": 0.86, "hole_masses_by_direction_mₑ": {"in the ab plane": 0.73, "along c": 1.4}, "hole_density_of_states_mass_mₑ": 2.7, "effective_density_of_valence_states_at_300_K_per_cm3": 1.1e+20, "valence_top_at": "near k = (0, 0.07, 1.47)", "distance_to_the_next_valence_band_eV": 0.78}, "ground_state": {"method": "r²SCAN+rVV10", "program": "dft", "energy_above_hull_meV_per_atom": 0, "magnetic_order": "none"}, "run_times": {"this_property": ["r²SCAN+rVV10 single point with band energies, 6 runs (4 atoms, 196 k-points): from 4 s (bands at 2 k-points) to 8 s (bands at 270 k-points) on 4 vCPUs (AMD EPYC), summing to 37 s.", "BoltzTraP2, band interpolation and Boltzmann transport (4 atoms, 2 bands, 578 irreducible k-points): 9 s on 4 vCPUs (AMD EPYC).", "Together these used 3.1 vCPU-minutes."]}}